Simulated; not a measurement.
{"formula": "MgAs4", "space_group": "P2_1/c", "property": "refractive index and optical absorption", "method": {"name": "r²SCAN by independent particles, moved to HSE06's gap, without excitons, local fields, phonons or spin–orbit coupling", "program": "dft", "known_error": "In our tests on 54 crystals with direct gaps over 1.2 eV, it missed the refractive index measured below the gap by 3% on average, while Abbe numbers were about a quarter too high, and absorption near the edge was often only half the measured."}, "notes": ["Coordinates of k are in the reciprocal axes of the conventional cell."], "caution": "Some of these results are doubtful; see the notes after them.", "values": {"refractive_index_at_long_wavelengths": 3.35, "electronic_permittivity": 11.2, "refractive_index_at_589_nm": 3.91, "refractive_index_at_589_nm_by_polarisation": {"along b": 3.77, "at 32° from c": 3.71, "at 23° from a": 4.23}, "birefringence_at_long_wavelengths": 0.278, "birefringence_at_589_nm": 0.513, "abbe_number": null, "onset_of_direct_absorption_at_1_per_μm_eV": 1.25, "onset_above_band_gap_eV": 0.57, "onset_of_direct_absorption_at_10_per_μm_eV": 1.99, "direct_absorption_at_589_nm_per_μm": 11, "efficiency_of_an_ideal_solar_cell_0.5_μm_thick_by_direct_absorption_percent": 15.3}, "structure": {"cell": {"a": 5.38, "b": 5.475, "c": 8.054, "beta": 98.64}, "sites": [["Mg", "2a", 0, 0, 0], ["As", "4e", 0.2295, 0.2077, 0.7518], ["As", "4e", 0.3886, 0.622, 0.0951]], "relaxed_in": "r²SCAN", "starting_structure": "a calculated one from the Alexandria database"}, "ground_state": {"method": "r²SCAN", "program": "dft", "energy_above_hull_meV_per_atom": 0, "magnetic_order": "none"}, "notes_on_the_results": {"notes": ["Every transition is moved up by 0.31 eV, which makes the least direct gap 0.89 eV, as in HSE06. The band gap in HSE06 is 0.67 eV, and without phonons nothing is absorbed between the two.", "The transition across r²SCAN's least direct gap, at a point near k = (0.04, 0, −0.05), is weak: its Kane energy 2|p|²/m is 0.25 eV, as a mean over polarisations. The first transition at that point whose mean Kane energy is 1 eV or more lies 0.54 eV higher.", "Direct absorption that is under 1 per μm, but can still matter in a thick piece, begins at the least direct gap of 0.89 eV.", "Some polarisation reaches 1 per μm at 0.91 eV, and at 1.65 eV all of them do, a spread of 0.74 eV. The first polarisation lies along b and the last at 24° from a, 90° apart. In between, the strongest absorption falls back to 1.6 per μm, at 1.06 eV.", "Up to 8 eV, the mean ε₂, smoothed, has a peak of 16 at 4.9 eV.", "Light of 589 nm lies above the direct gap, so the index there is the real part of a complex one, which we haven't tested and which can change fast with the wavelength. The mean index rises by 0.0808 from 656 to 486 nm, for an Abbe number of 36.0, which doesn't count, since the crystal absorbs at or near those wavelengths.", "Sunlight (AM1.5G) offers 61.1 mA/cm² above the band gap of 0.67 eV, of which a film 500 nm thick on a mirror, with no reflection at its front, absorbs 42.4 by direct transitions. With only the radiative loss of a perfect absorber with that gap, a film's efficiency would be 15.3%.", "The onsets share the error of HSE06's gap. In our tests on 27 semiconductors to which it gave under 1 eV, HSE06 missed the measured gap by 0.2 eV on average.", "The remaining notes are on the crystal's structure and ground state.", "In r²SCAN, a gap as narrow as this crystal's is often half the real one, or less."]}, "run_times": {"this_property": ["HSE06 single point with band energies (10 atoms, 60 k-points, bands at 3 k-points): 39 s on 16 vCPUs (AMD EPYC).", "r²SCAN single point with independent-particle optics, 2 runs (10 atoms, 150 k-points): 28 s (1 k-point for the optics, 16 empty bands) and 9.0 min (44 empty bands) on 4 vCPUs (AMD EPYC).", "Together these used 48 vCPU-minutes."]}}